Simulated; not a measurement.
{"formula": "YVO4", "space_group": "Cmcm", "property": "point defect", "of": {"defect": "interstitial O"}, "method": {"name": "HSE06 supercell at one k-point, with the atoms held where r²SCAN left them after a search in PBEsol, and corrected for its size", "program": "VASP 6.6.1, with our DFT code for the band gap and the permittivities, and pydefect 0.10.1 for the correction"}, "notes": ["Charges from +2 to −2 were calculated, in a supercell of 72 atoms whose images lie 9.7 Å apart. There, at one mean-value k-point, away from Γ, VASP relaxed 16 defect structures with PBEsol, and then, with r²SCAN, the best at each charge that the defect held. A relaxation stops, often at its first step in the second functional, once it is predicted to gain under 4 meV more in the first or 8 meV in the second, and that gain is counted. One that runs out of steps may have up to 50 meV left. The size correction (after Kumagai and Oba) uses a static permittivity of 9.8 to 16.8 by axis.", "Each charge's spin was chosen at a k-point that splits degenerate levels, and in PBEsol unless another came close there, so a higher one may be the true one. Only its likeliest places were calculated, so a lower one may have been missed. Only the nearest neighbours are listed, so longer bonds may be left out.", "In such a compound of V, HSE06's gap may be too wide as well as too narrow, and the levels' depths err with it.", "The remaining notes are on the crystal's structure and ground state.", "In our tests on thirteen oxides of pentavalent V, the gap in r²SCAN was from 13% narrower than the measured one to 30% wider, and more often wider."], "caution": "Some of these results are doubtful; see the notes after them.", "structure": {"cell": {"a": 5.781, "b": 8.639, "c": 7.165}, "sites": [["Y", "4a", 0, 0, 0], ["V", "4c", 0, 0.3648, 0.25], ["O", "8f", 0, 0.2555, 0.0582], ["O", "8g", 0.2452, 0.9757, 0.25]], "relaxed_in": "r²SCAN", "starting_structure": "a calculated one from the Open Quantum Materials Database"}, "values": {"host_band_gap_eV": 4.88, "stable_charges": [2, 1, 0, -2], "further_charges_may_be_stable": true, "transition_levels": [{"charges": "+2/+1", "above_valence_band_eV": 0.8, "below_conduction_band_eV": 4.08}, {"charges": "+1/0", "above_valence_band_eV": 1.58, "below_conduction_band_eV": 3.3}, {"charges": "0/-2", "above_valence_band_eV": 3.16, "below_conduction_band_eV": 1.72}]}, "ground_state": {"method": "r²SCAN", "program": "our DFT code", "energy_above_hull_meV_per_atom": 97, "magnetic_order": "none"}, "notes_on_the_results": {"notes": ["VASP then ran HSE06 on five of the defect's structures and on the perfect cell, with the atoms held. Those are the states that were stable in r²SCAN or might become so, and the hybrid hasn't tested any other charge. The valence-band top is the perfect cell's highest level, moved by r²SCAN's step from its k-point to the true top, and the gap of 4.9 eV is HSE06's by our DFT code.", "As the Fermi level rises through the gap, the defect's charge goes from +2 to +1, then 0, then −2. (+2/+1) lies 0.80 eV above the valence-band top and 4.08 eV below the conduction-band bottom. (+1/0) lies 1.58 eV above the valence-band top and 3.30 eV below the conduction-band bottom. (0/−2) lies 3.16 eV above the valence-band top and 1.72 eV below the conduction-band bottom. It takes more than one electron at once, but there the charge −1 lies 0.01 eV higher, so near that a negative U isn't shown.", "Counting from the valence-band top, the study from r²SCAN's energies, in the same gap, has (+2/+1) at 0.74 eV; (+1/0) at 1.55 eV; (0/−1) at 2.84 eV; (−1/−2) at 3.12 eV.", "At a charge of −2, it has 2 V at 2.21 to 2.24 Å, 2 Y at 2.30 Å and 6 O at 2.56 to 2.63 Å. At a charge of 0, it has 1 O at 1.53 Å. At a charge of +1, with one unpaired electron and 90% of the atoms' spin on two O, it has 1 O at 1.35 Å. At a charge of +2, it has 2 O at 1.44 to 1.50 Å.", "At a charge of +1, HSE06 leaves a force of 1.5 eV/Å, net of any in the perfect cell, on an atom, so that state might gain up to some tenths of an eV by relaxing.", "The remaining notes are on the crystal's structure and ground state.", "The crystal lies 97 meV per atom above another structure of this formula, a measured one (COD 9009764) in space group I4_1/amd."], "on_the_method": {"known_error": "This sort of defect wasn't checked systematically, but donors' levels deeper than 0.1 eV were 0.3 eV from measured ones on average, and anion vacancies' 0.5 eV."}}, "run_times": {"this_property": ["Our DFT code, r²SCAN single point (12 atoms, 48 k-points): 8 s on 4 vCPUs (Intel Xeon).", "Our DFT code, HSE06 single point with band energies (12 atoms, 32 k-points, bands at 1 k-point): 20 s on 16 vCPUs (AMD EPYC).", "Our DFT code, r²SCAN single point with band energies (12 atoms, 120 k-points, bands at 4 k-points): 14 s on 4 vCPUs (Intel Xeon).", "Our DFT code, r²SCAN DFPT Γ-point phonons, permittivity and Born charges with their ground state (12 atoms, 48 k-points, further k-points of its own for the field's response): 18 s on 16 vCPUs (AMD EPYC).", "pydefect, finite-size charge corrections, 19 runs: 2 to 5 s each on 4 vCPUs, summing to 59 s.", "Its runs, timed or not, include those on the perfect crystal, and the semilocal search for the defect's structures."]}}